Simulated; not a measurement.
{"material": "amorphous As₁₅S₈₅", "nominal_atomic_percent": {"As": 15.0, "S": 85.0}, "how_its_cells_were_made": "A learned potential (a NEP) cooled 6 melts of about 100 atoms (starting temperature 1200 K) at 0.7 K/ps, under 0.3 GPa, and another, PET-MAD, annealed them. VASP, in r²SCAN+rVV10 without spin, then relaxed each glass's atoms and volume at 0 K. The melts were cooled under a load, which was chosen to bring six trial glasses near their measured densities. So fast a quench leaves more disorder than a real glass has, and the composition may really crystallise or unmix.", "cell": "Number 4 of 6. One cell's values scatter about the glass's.", "atoms_in_the_cell": {"As": 14, "S": 83}, "structure": {"method": "A learned potential's quench, last relaxed in r²SCAN+rVV10 by our DFT code.", "cubic_cell_side_angstrom": 13.812, "positions_angstrom": {"As": [[7.18, 1.13, 5.91], [12.26, 2.6, 11.04], [10.03, 7.59, 12.33], [1.35, 1.07, 9.46], [1.38, 1.91, 0.65], [5.46, 3.78, 0.86], [12.32, 1.79, 1.99], [6.31, 10.41, 9.56], [9.2, 8.98, 10.43], [11.37, 7.82, 2.7], [13.31, 6.47, 5.89], [2.15, 6.23, 7.6], [5.12, 9.76, 1.58], [5.56, 2.87, 10.25]], "S": [[8.87, 2.66, 3.23], [11.71, 7.54, 7.23], [1.65, 7.1, 9.7], [0.66, 1.43, 7.33], [10.55, 10.71, 11.07], [12.99, 6.2, 2.44], [9.23, 5.62, 9.66], [11.65, 13.48, 2.62], [10.13, 0.75, 11.93], [8.14, 6.33, 12.86], [12.24, 5.37, 0.72], [4.63, 1.66, 11.95], [3.98, 4.53, 10.23], [4.75, 12.51, 7.13], [11.01, 3.95, 5.43], [3.98, 2.53, 2.15], [4.56, 8.64, 7.51], [1.76, 12.61, 9.25], [12.2, 7.17, 9.18], [4.57, 5.62, 11.88], [13.15, 1.17, 13.77], [7.02, 2.59, 4.13], [0.12, 4.11, 10.51], [9.18, 11.21, 3.34], [0.61, 1.96, 2.8], [13.52, 13.43, 7.02], [3.82, 10.42, 4.67], [6.57, 5.94, 7.6], [10.52, 0.68, 6.06], [10.92, 11.67, 9.28], [9.82, 4.38, 3.69], [11.79, 9.11, 0.89], [13.23, 12.38, 1.95], [12.36, 9.05, 4.34], [9.1, 12.14, 8.45], [5.04, 11.13, 13.62], [1.52, 9.82, 12.32], [7.23, 5.97, 9.59], [13.16, 0.61, 10.41], [5.45, 12.34, 10.46], [6.45, 7.92, 7.1], [11.88, 2.22, 5.08], [3.85, 8.28, 0.32], [2.43, 4.9, 3.98], [7.26, 9.57, 11.43], [1.9, 8.83, 0.3], [5.79, 2.64, 6.97], [9.13, 1.83, 6.91], [0.77, 4.73, 12.34], [11.09, 2.97, 9.07], [0.37, 9.71, 3.55], [1.33, 12.24, 7.25], [0.3, 4.91, 7.28], [9.74, 3.64, 13.49], [7.85, 12.77, 0.66], [0.37, 11.73, 3.67], [8.21, 13.8, 9.35], [7.06, 10.93, 5.82], [9.31, 3.49, 9.86], [0.03, 8.34, 9.56], [2.15, 13.09, 12.56], [3.51, 10.89, 2.72], [9.73, 1.71, 13.58], [5.18, 12.0, 5.31], [4.86, 7.12, 4.04], [3.74, 4.72, 13.53], [2.57, 13.71, 0.65], [3.87, 3.46, 3.98], [9.89, 9.2, 0.11], [3.27, 6.47, 2.92], [5.8, 12.9, 0.49], [7.01, 7.43, 0.34], [4.71, 1.73, 8.47], [7.25, 13.11, 11.04], [6.5, 6.01, 3.4], [7.72, 7.22, 2.28], [6.13, 2.13, 13.26], [7.74, 9.95, 4.21], [4.46, 9.08, 9.53], [13.28, 6.21, 12.94], [8.23, 12.89, 2.69], [1.31, 7.82, 6.27], [0.67, 11.64, 12.68]]}}, "density": {"method": "The volume that VASP's r²SCAN+rVV10 gave after the learned potential's quench.", "known_error": "It was about 4% under the measured density in 32 chalcogenide glasses and films.", "g_per_cm3": 2.34}, "thermal_conductivity": {"method": "Calculated by the harmonic theory of Allen and Feldman, in r²SCAN+rVV10 without spin, by our plane-wave PAW DFT code. That relaxed the cell's atoms again at its volume, to 0.003 eV/Å, and found its force constants by perturbation theory, at 300 eV and Γ. They were interpolated to 4×4×4 wavevectors, with the long-ranged forces of the Born charges. A mode's diffusivity sums its couplings to the others by the heat flux, and we gave that sum's delta function a Gaussian's standard deviation of 0.63 meV, which is four spacings of the lower half of the modes. The modes have Bose–Einstein statistics, and the structure is frozen at every temperature. Anharmonicity, the long free paths of sound waves, any electrons' heat and a film's interfaces are left out.", "known_error": "It usually reads low, and it failed its check on changes. For about 35 chalcogenide glasses and films at room temperature, it gave a median of about 0.75 of the measured value, and 0.6 to 1.15 for eight in ten. Most bulk selenides read about 0.7, as did Ge₂Sb₂Te₅, the best-measured film, while one laboratory's films and two Te-rich glasses mostly read high. It followed the changes among bulk Ge–Ga–Se glasses, but among like tellurides it did worse than assuming none. Other temperatures are unchecked, and many such glasses soften or crystallise below 600 K.", "cautions": ["Some of these results are doubtful; see the notes after them."], "at_300_k_w_per_m_k": 0.139, "along_x_y_and_z_at_300_k_w_per_m_k": [0.122, 0.141, 0.154], "by_temperature_w_per_m_k": {"100 K": 0.126, "150 K": 0.133, "200 K": 0.136, "250 K": 0.138, "300 K": 0.139, "400 K": 0.14, "500 K": 0.14, "600 K": 0.141}, "notes_on_the_results": {"cautions": ["In this cell, some interpolated modes away from Γ are imaginary, and are left out."]}}, "dielectric_response": {"method": "Perturbation theory in r²SCAN+rVV10 by our DFT code, on one shifted k-point, with the ions' part from the harmonic modes at Γ. One soft mode can dominate that part in a cell.", "known_error": "These weren't checked against measurements, and defect levels in a quenched cell's gap can inflate them. In 99 chalcogenide cells the electronic constant was a median 6% above that of a method in VASP, and the static one 9%.", "electronic_dielectric_constant": 5.19, "static_dielectric_constant": 6.12, "mean_born_charges_e": {"As": 1.46, "S": -0.25}}, "run_times": ["r²SCAN+rVV10 relaxation, perturbation theory with a field and Allen–Feldman sums in our DFT code (97 atoms): 555 s on 16 vCPUs (AMD EPYC)."]}